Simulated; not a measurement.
{"formula": "MgIr6Ga5", "space_group": "Cmmm", "property": "plasma frequency and Fermi velocity", "method": {"name": "r²SCAN", "program": "The DFT code and BoltzTraP2 26.3.1", "known_error": "In our tests on 28 metals, its plasma frequencies missed the measured ones by 13% in the median and were mostly too high, most of all in the magnets Fe and FeSn, at 1.7 and 2.6 times the measured."}, "notes": ["BoltzTraP2 interpolated the bands from 1368 irreducible k-points. The sums over the Fermi surface are at 300 K, without spin–orbit coupling. The plasma frequency is Drude's, unscreened. All electrons are taken to have one mean free path λ, which isn't calculated. Correlations that make electrons heavier are left out."], "values": {"plasma_frequency_eV": 4.86, "rms_fermi_velocity_1e5_m_per_s": 10.4, "resistivity_times_mean_free_path_1e-16_ohm_m2": 23.6, "lowest_plasma_frequency_eV": 4.72, "highest_plasma_frequency_eV": 4.96, "resistivity_times_mean_free_path_along_best_axis_1e-16_ohm_m2": 22.7, "resistivity_times_mean_free_path_along_worst_axis_1e-16_ohm_m2": 25.0}, "structure": {"cell": {"a": 4.281, "b": 12.844, "c": 6.055}, "sites": [["Mg", "2a", 0, 0, 0], ["Ir", "4l", 0, 0.5, 0.259], ["Ir", "8n", 0, 0.1702, 0.2518], ["Ga", "2d", 0, 0, 0.5], ["Ga", "4i", 0, 0.3382, 0], ["Ga", "4j", 0, 0.3337, 0.5]], "relaxed_in": "r²SCAN", "starting_structure": "a calculated one from the Alexandria database"}, "ground_state": {"method": "r²SCAN", "program": "dft", "energy_above_hull_meV_per_atom": 0, "magnetic_order": "none"}, "notes_on_the_results": {"notes": ["The plasma frequency is 4.96 eV along a, 4.90 along b and 4.72 along c, with a root mean square of 4.86. On their own k-mesh, these sums have 0.12 states per eV and atom at the Fermi level.", "The resistivity times λ is 22.7 × 10⁻¹⁶ Ω m² along a, 23.4 along b and 25.0 along c, with a harmonic mean of 23.6."]}, "run_times": {"this_property": ["r²SCAN single point with band energies, 8 runs (12 atoms, 270 k-points): from 10 s (bands at 88 k-points) to 25 s (bands at 684 k-points) on 16 vCPUs (AMD EPYC), summing to 2.5 min.", "BoltzTraP2, band interpolation and Boltzmann transport, 4 runs (12 atoms, 6 bands): from 14 s (216 irreducible k-points) to 22 s (1,368 irreducible k-points) on 4 vCPUs, summing to 70 s.", "Together these used 44 vCPU-minutes."]}}